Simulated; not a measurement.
{"formula": "K3AsSe4", "space_group": "Pnma", "property": "effective masses", "method": {"name": "r²SCAN+rVV10 without spin–orbit coupling or phonons, as the bare bands' conductivity masses, averaged over each edge's carriers at 300 K", "program": "The DFT code and BoltzTraP2 26.3.1", "known_error": "In our tests against HSE06 with spin–orbit coupling, r²SCAN's mean masses were 8% off for the electrons of 12 semiconductors and 13% off for the holes of nine, which were mostly too light."}, "notes": ["A carrier's mass is the harmonic mean over directions.", "The distance to the next band is the least at one k-point, among the states within 0.1 eV of the edge.", "The remaining notes are on the crystal's structure and ground state.", "The gap in r²SCAN+rVV10 is typically 20 to 30% too narrow, by our tests."], "caution": "The crystal's structure or ground state is in some doubt; see the notes after the results.", "structure": {"cell": {"a": 9.366, "b": 10.914, "c": 9.734}, "sites": [["K", "4c", 0.1403, 0.25, 0.0861], ["K", "8d", 0.0627, 0.5449, 0.3057], ["As", "4c", 0.2216, 0.25, 0.5244], ["Se", "4c", 0.0031, 0.25, 0.4074], ["Se", "4c", 0.1797, 0.25, 0.7588], ["Se", "8d", 0.1513, 0.5738, 0.9689]], "relaxed_in": "r²SCAN+rVV10", "starting_structure": "a calculated one from the Materials Project"}, "values": {"electron_mass_mₑ": 0.77, "electron_masses_by_direction_mₑ": {"along b": 0.41, "along a": 1.2, "along c": 1.6}, "electron_density_of_states_mass_mₑ": 0.75, "effective_density_of_conduction_states_at_300_K_per_cm3": 1.6e+19, "conduction_bottom_at": "Γ", "distance_to_the_next_conduction_band_eV": 0.14, "hole_mass_mₑ": 2.8, "hole_masses_by_direction_mₑ": {"along b": 1.8, "along a": 3.7, "along c": 4.1}, "hole_density_of_states_mass_mₑ": 3.8, "effective_density_of_valence_states_at_300_K_per_cm3": 1.9e+20, "valence_top_at": "Γ", "distance_to_the_next_valence_band_eV": 0.0}, "ground_state": {"method": "r²SCAN+rVV10", "program": "dft", "energy_above_hull_meV_per_atom": 0, "magnetic_order": "none"}, "notes_on_the_results": {"notes": ["The remaining notes are on the crystal's structure and ground state.", "Learned potentials relaxed some other structures of this formula and put them higher, and DFT didn't calculate them, so one may still be lower."]}, "run_times": {"this_property": ["r²SCAN+rVV10 single point with band energies, 6 runs (32 atoms, 3×3×3 k-mesh): from 18 s (bands at 16 k-points) to 2.5 min (bands at 320 k-points) on 16 vCPUs (AMD EPYC), summing to 9.1 min.", "BoltzTraP2, band interpolation and Boltzmann transport (32 atoms, 14 bands, 402 irreducible k-points): 7 s on 4 vCPUs (AMD EPYC).", "Together these used 2.4 vCPU-hours."]}}